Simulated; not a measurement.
{"formula": "YPdAl", "space_group": "Pnma", "property": "surface energy and work function", "of": {"face": "(0 0 1)", "termination": "Y, with Pd at 0.50 Å beneath it as cut"}, "method": {"name": "r²SCAN on a slab", "program": "dft", "known_error": "In our r²SCAN tests, work functions were 0.2 eV too low on average and up to 0.7 (37 faces of 16 crystals), and five elements' mean surface energies within 21% of measurement; compounds' are untested."}, "notes": ["The surface stress is rough: in our test on one face of a metal, it went from 0.8 to 1.9 N/m with the mesh and the thickness.", "The cut breaks 19.4 Y–Al (3.05 to 3.21 Å), 13.0 Y–Pd (3.03 Å), 6.5 Pd–Al (2.63 Å) and 6.5 Y–Y (3.62 Å) bonds per nm², for the two new faces together.", "The slab is bare and stoichiometric. A learned potential (PET-OMat) chose its cut and starting positions, from which r²SCAN relaxed it. A reconstruction may have been missed, and no other thickness was tried."], "values": {"surface_energy_J_per_m2": 1.53, "work_function_eV": 3.24, "tensile_surface_stress_averaged_over_directions_N_per_m": 2.3, "outer_atoms_move_out_from_slab_middle_A": {"Y": -0.07}}, "structure": {"cell": {"a": 6.934, "b": 4.45, "c": 7.705}, "sites": [["Y", "4c", 0.0312, 0.25, 0.1813], ["Pd", "4c", 0.2759, 0.25, 0.8841], ["Al", "4c", 0.1457, 0.25, 0.564]], "relaxed_in": "r²SCAN", "starting_structure": "a calculated one from the Materials Project", "slab": {"atoms": 24, "thickness_A": 15.4, "surface_cell": {"a": 4.45, "b": 6.93, "gamma": 90.0}}}, "ground_state": {"method": "r²SCAN", "program": "dft", "energy_above_hull_meV_per_atom": 0, "magnetic_order": "none"}, "run_times": {"this_property": ["The learned potential PET-OMat, first guess at the structure, which DFT may not use (12 atoms): 8 s on 4 vCPUs (AMD EPYC).", "The learned potential PET-OMat, screening and relaxations of candidate slabs, 3 runs (at most 112 atoms): from 59 s (1 face) to 4.2 min (13 faces) on 16 vCPUs (AMD EPYC), summing to 6.2 min.", "r²SCAN relaxation in a fixed cell, 3 runs (24 atoms, cell with vacuum, 5 steps): from 32 s (36 k-points) to 49 s (54 k-points) on 16 vCPUs (AMD EPYC), summing to 1.9 min.", "r²SCAN single point, 6 runs: from 16 s (12 atoms, 936 k-points) to 50 s (24 atoms, 104 k-points, cell with vacuum) on 16 vCPUs (AMD EPYC), summing to 3.2 min.", "Together these used 3.0 vCPU-hours.", "These runs were for 3 cuts of its faces together."]}}